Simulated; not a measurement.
{"formula": "SrMgF4", "space_group": "P2_1", "property": "relaxed structure and ground state", "method": {"name": "LDA", "program": "dft", "in_general": "The crystal is relaxed with density functional theory in a plane-wave PAW code, using LDA, the local density approximation, with spin. DFT starts from a learned potential's guess (PET-MAD or PET-OMat) where that lies near the starting structure, and from the starting structure too where the guess goes far. A few collinear magnetic orders are tried wherever a moment survives, and the relaxation keeps the starting symmetry unless such an order lowers it. All this is at 0 K, for perfectly ordered crystals, without zero-point energy, spin–orbit coupling, a Hubbard U or long-range dispersion forces.", "caveats": ["Its PAW files were made for PBE, and in tests two programs' LDA formation energies typically differed by 0.01 eV per atom, and by 0.02 in oxides."]}, "values": {"volume_Å3_per_atom": 12.46, "density_g_per_cm3": 4.17, "formation_energy_eV_per_atom": -3.971, "band_gap_eV": 6.87, "least_direct_gap_eV": 6.87, "magnetic_order": "none"}, "structure": {"cell": {"a": 7.316, "b": 16.601, "c": 7.649, "beta": 104.98}, "sites": [["Sr", "2a", 0.1549, 0, 0.1628], ["Sr", "2a", 0.1493, 0.6701, 0.6578], ["Sr", "2a", 0.1671, 0.3349, 0.6648], ["Sr", "2a", 0.1783, 0.6803, 0.1667], ["Sr", "2a", 0.2179, 0.0199, 0.6846], ["Sr", "2a", 0.2352, 0.3554, 0.1833], ["Mg", "2a", 0.3253, 0.8606, 0.456], ["Mg", "2a", 0.3237, 0.8577, 0.955], ["Mg", "2a", 0.3326, 0.1948, 0.9598], ["Mg", "2a", 0.3394, 0.1935, 0.4556], ["Mg", "2a", 0.3387, 0.5253, 0.462], ["Mg", "2a", 0.3444, 0.5257, 0.9586], ["F", "2a", 0.0852, 0.9209, 0.8681], ["F", "2a", 0.0932, 0.5838, 0.3847], ["F", "2a", 0.096, 0.9263, 0.431], ["F", "2a", 0.1002, 0.261, 0.9302], ["F", "2a", 0.1122, 0.2611, 0.3713], ["F", "2a", 0.1118, 0.5897, 0.9126], ["F", "2a", 0.157, 0.7661, 0.4267], ["F", "2a", 0.1701, 0.1006, 0.3997], ["F", "2a", 0.171, 0.4341, 0.9017], ["F", "2a", 0.1738, 0.1002, 0.9397], ["F", "2a", 0.2145, 0.4255, 0.4475], ["F", "2a", 0.2114, 0.755, 0.9091], ["F", "2a", 0.269, 0.1907, 0.6903], ["F", "2a", 0.2699, 0.8591, 0.1925], ["F", "2a", 0.3406, 0.5492, 0.7106], ["F", "2a", 0.3539, 0.5054, 0.2128], ["F", "2a", 0.3852, 0.8722, 0.72], ["F", "2a", 0.3904, 0.2095, 0.2205], ["F", "2a", 0.4169, 0.9742, 0.4527], ["F", "2a", 0.4185, 0.9697, 0.006], ["F", "2a", 0.4301, 0.3074, 0.9469], ["F", "2a", 0.4307, 0.6357, 0.4429], ["F", "2a", 0.4506, 0.2994, 0.5286], ["F", "2a", 0.4531, 0.6304, 0.0459]], "relaxed_in": "LDA", "starting_structure": "a measured one from the Crystallography Open Database", "before_relaxation": {"space_group": "P2_1", "cell": {"a": 7.493, "b": 16.925, "c": 7.825, "beta": 105.04}, "sites": [["Sr", "2a", 0.1619, 0, 0.1651], ["Sr", "2a", 0.1635, 0.6701, 0.6649], ["Sr", "2a", 0.1692, 0.3342, 0.6655], ["Sr", "2a", 0.1836, 0.6773, 0.1689], ["Sr", "2a", 0.2084, 0.0159, 0.6802], ["Sr", "2a", 0.2217, 0.3509, 0.1805], ["Mg", "2a", 0.329, 0.8571, 0.4579], ["Mg", "2a", 0.3296, 0.8553, 0.9568], ["Mg", "2a", 0.3317, 0.1908, 0.9597], ["Mg", "2a", 0.3367, 0.1904, 0.4568], ["Mg", "2a", 0.3366, 0.5228, 0.4621], ["Mg", "2a", 0.3408, 0.523, 0.9577], ["F", "2a", 0.0934, 0.9186, 0.8749], ["F", "2a", 0.0952, 0.5835, 0.3906], ["F", "2a", 0.0993, 0.922, 0.4246], ["F", "2a", 0.1006, 0.2561, 0.9221], ["F", "2a", 0.1079, 0.2565, 0.3804], ["F", "2a", 0.1103, 0.5874, 0.9095], ["F", "2a", 0.1631, 0.7637, 0.4274], ["F", "2a", 0.1717, 0.0972, 0.4035], ["F", "2a", 0.1715, 0.4314, 0.9036], ["F", "2a", 0.1778, 0.0958, 0.9344], ["F", "2a", 0.2035, 0.4248, 0.4416], ["F", "2a", 0.2036, 0.7564, 0.9114], ["F", "2a", 0.2838, 0.1893, 0.6962], ["F", "2a", 0.2872, 0.8586, 0.1963], ["F", "2a", 0.3337, 0.5418, 0.7102], ["F", "2a", 0.3437, 0.5101, 0.2099], ["F", "2a", 0.3753, 0.867, 0.719], ["F", "2a", 0.3776, 0.2042, 0.2174], ["F", "2a", 0.4252, 0.97, 0.4613], ["F", "2a", 0.4286, 0.966, 0.0008], ["F", "2a", 0.4302, 0.3029, 0.9537], ["F", "2a", 0.4351, 0.6329, 0.4534], ["F", "2a", 0.4467, 0.297, 0.5192], ["F", "2a", 0.4481, 0.6293, 0.0251]]}}, "measured": ["Measured at 298 K: a = 7.493 Å, b = 16.925 Å, c = 7.825 Å and β = 105.04° (Ishizawa et al., Acta Crystallographica C, 2001; COD 2012071). The relaxed volume is 6.4% smaller. In the measured cell, the relaxed fractional coordinates put every atom within 0.16 Å of its measured place."], "notes_on_the_results": {"notes": ["Relaxed SrMgF₄: space group P2_1, 72 atoms in the primitive cell, 12.46 Å³ per atom, 4.17 g/cm³", "Neighbours: Sr1 and Sr3 have 9 F at 2.33 to 2.62 Å. Sr2 has 10 F (7 at 2.33 to 2.54 and 3 at 3.00 to 3.32 Å) and 2 Mg at 3.32 and 3.37 Å [1 more F at 3.52 Å]. Sr4 has 9 F at 2.39 to 3.04 Å [1 more F at 3.16 Å]. Sr5 has 10 F at 2.44 to 3.04 Å [1 more F at 3.29 Å]. Sr6 has 10 F at 2.37 to 2.86 Å. Mg1, Mg2, Mg3, Mg4, Mg5 and Mg6 have 6 F at 1.88 to 2.01 Å [MgF₆ octahedron, angles 76 to 103°]. F1, F2, F3, F4, F5, F6, F7, F8 and F9 have 1 Mg at 1.95 to 2.00 Å and 3 Sr at 2.39 to 2.56 Å. F10 has 1 Mg at 1.94 Å and 3 Sr (1 at 2.41, 1 at 2.45 and 1 at 2.83 Å). F11 and F12 have 1 Mg at 1.88 to 1.89 Å and 2 Sr at 2.33 to 2.39 Å. F13, F14, F16 and F22 have 2 Mg at 1.92 to 1.99 Å (136 to 160° apart) and 2 Sr (1 at 2.48 to 2.63 and 1 at 2.86 to 3.04 Å). F15 and F24 have 2 Mg at 1.91 to 1.95 Å (139 to 157° apart) and 1 Sr at 2.42 to 2.56 Å. F17, F19, F20, F21 and F23 have 2 Mg at 1.91 to 2.01 Å (133 to 152° apart) and 2 Sr at 2.53 to 2.86 Å. F18 has 2 Mg at 1.94 and 1.95 Å (153° apart) and 2 Sr at 2.66 and 3.32 Å. The shortest Sr–Mg distance is 3.24 Å, Mg–Mg 3.60 Å and Sr–Sr 3.82 Å.", "Formation energy: −3.971 eV per atom, from fcc Sr (space group Fm-3m), hcp Mg (space group P6_3/mmc) and F₂ molecules.", "Magnetism: no moments survive from a start with parallel spins.", "Band gap (LDA): 6.87 eV, direct, at Γ."]}, "run_times": {"this_calculation": ["The learned potential PET-MAD, first guess at the structure, which DFT may not use (72 atoms): 14 s on 4 vCPUs (Intel Xeon).", "LDA single point, 2 runs (72 atoms): 40 s (12 k-points, spin-polarised) and 92 s (48 k-points) on 16 vCPUs.", "LDA relaxation (72 atoms, 12 k-points, 5 steps): 40 s on 16 vCPUs (AMD EPYC).", "LDA single point with band energies, 2 runs (72 atoms, 12 k-points): 50 s (bands at 28 k-points) and 75 s (bands at 11 k-points) on 16 vCPUs.", "Together these used 80 vCPU-minutes."]}}